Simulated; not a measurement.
{"material": "amorphous SiO₂/largely crystalline HfO₂ with an oxide layer of Mg, at 3.6×10¹⁴ cations/cm²", "family": "thinner and thicker dipole layers between amorphous silica and largely crystalline hafnia", "design": {"dopant": "Mg", "codopant": null, "share": 50, "cations": 4}, "added_cations_1e14_per_cm2": {"Mg": 3.63}, "method": "Learned potentials made this structure. NEP89 quenched the two films, and PET-MAD relaxed them, and then, with every mass set to 25 u, melted the middle of the stack at 5000 K, held it at 3200 K for 4.5 ps, cooled it to 1400 K in 9 ps and then to 100 K, and relaxed it. r²SCAN at 500 eV (PAW, Γ point, dipole correction) then relaxed it for up to 12 steps, towards 0.12 eV/Å. Atoms tagged 0 stayed where the potentials put them, and those tagged 2 moved as one body. The undoped stacks' and crystalline oxides' values were calculated beforehand in the DFT code, with the same PAW files. A threshold shift is the vacuum step of a blank, which is the same stack with a layer of HfO₂, less this stack's. The blank's layer has as many cations as this one. What HSE06 adds to the blank is taken from a blank with eight. No cell was tested for whether bonds still join the silica to the hafnia.", "check_against_measurements": "At this dose the method failed its check. With La, Al and Y, mean shifts from the blank were 0.165 V off, where predicting no shift gives 0.166, though the three came out in the measured order. From the stack with no layer, which wasn't the check's zero, they were 0.05 V off. The measured values were interpolated or scaled from other doses, and the other elements and quantities are unchecked at this one. Measured with Mg alone, in other stacks: −0.2 V (Ritzenthaler et al., ICICDT 2015) and −0.5 V (Sato et al., VLSI Symposium 2008), both at unknown doses.", "limits": "There is no silicon channel, gate metal or fixed charge, and the layer was put at the interface by hand. The potentials have no explicit long-range electrostatics. PET-MAD's energies favour large dipoles more than r²SCAN's do, so it probably exaggerates differences between layers. The slab's free faces can set its gap. The melt's height is fixed by an assumed volume for each oxide, which the added thickness mostly repeats.", "note": "This is one small glass. Its step scatters from glass to glass by 0.6 to 1.2 V, depending on the layer, so only the mean of many is a prediction. A state's shares are as the DFT code divides it among the atoms, and another division would give other shares.", "zero_of_the_shifts": "The blank only adds HfO₂ to HfO₂, which should shift nothing, yet its vacuum step lies 0.21 ± 0.05 V from that of the stack with no layer, for an unknown cause. So the zero of these shifts is unsure by about that much, and those from the blank were mostly more negative than the measured ones.", "threshold_shift_of_all_cells_V": {"mean": -0.235, "standard_error": 0.078, "cells": 127, "mean_from_the_stack_with_no_layer": -0.021}, "r2SCAN": {"vacuum_step_hafnia_less_silica_eV": -2.284, "slab_gap_eV": 3.531, "highest_filled_state_shares": {"O": 0.94, "Si": 0.04, "Hf": 0.0, "Mg": 0.01}, "lowest_empty_state_shares": {"O": 0.39, "Si": 0.0, "Hf": 0.6, "Mg": 0.0}, "threshold_shift_V": 0.418, "largest_force_left_eV_per_angstrom": 0.119, "dopants": {"Mg": {"effective_coordination_number": 4.17, "oxygen_bond_angstrom": 2.037, "share_of_its_oxygens_on_Si": 0.44, "share_of_its_oxygens_on_Hf": 0.69}}, "Si_O_Si_bridges": 43, "oxygens_on_one_Si": 10, "O_O_bonds": 0}, "structure_from_the_learned_potentials": {"cell_angstrom": [10.5, 10.5, 27.0], "elements": "O Si O O Si Si O O O O O Si O Si O Si O O Si O O O O Si Si O Si O Si O Si O O O Si Si O O Si O O O Si O Si O Si Si Si O O O Si Si O O O Si O O O O O O O Si O O O O O O O O O Hf Hf O O O O O O O O Hf O O O O O O O Hf O O O O O O Hf Hf O O O O Hf O Hf Hf O O O Hf Hf O O O O Hf O O O Hf O Hf O O O Hf Hf Hf O Hf O Hf O Hf Hf Hf Hf O O Hf Mg O O Mg O O Mg Mg", "tags": "10000011001001100010110110111100101010111001000100110000111000100000101021221112222212211222121221111221111112211112122111212222222222111122111111111111", "positions_angstrom": [[6.68, 10.019, 11.299], [5.124, 1.172, 6.03], [5.323, 3.706, 8.368], [8.865, 1.651, 5.733], [7.66, 2.62, 6.252], [10.136, 1.412, 6.703], [7.855, 1.585, 12.521], [3.668, 0.562, 10.29], [8.237, 4.099, 6.0], [4.528, 6.225, 8.374], [8.4, 9.399, 9.428], [8.641, 9.618, 7.86], [7.549, 8.554, 5.008], [3.834, 1.247, 11.774], [2.904, 2.65, 11.814], [0.167, 6.698, 8.394], [8.772, 8.165, 7.158], [3.753, 8.69, 8.835], [2.881, 10.004, 9.271], [9.89, 0.076, 7.582], [9.754, 1.334, 10.167], [5.329, 1.734, 12.154], [0.75, 8.021, 7.598], [9.478, 7.133, 11.302], [1.267, 9.064, 11.739], [2.434, 0.303, 7.894], [7.253, 8.802, 10.402], [9.508, 5.698, 12.054], [2.3, 3.602, 10.584], [3.422, 4.406, 9.818], [5.025, 7.752, 8.419], [9.002, 6.321, 5.19], [6.487, 1.784, 10.01], [10.246, 2.674, 7.732], [6.326, 1.36, 16.974], [6.013, 2.256, 8.565], [0.875, 10.44, 12.561], [3.163, 4.462, 6.971], [10.317, 2.567, 9.372], [9.728, 3.949, 10.074], [7.96, 7.666, 11.312], [3.552, 1.296, 5.65], [1.809, 5.321, 6.668], [3.522, 0.321, 13.006], [9.44, 5.14, 6.218], [1.423, 5.681, 8.222], [2.34, 0.419, 6.284], [10.245, 4.353, 11.556], [8.935, 7.883, 5.55], [7.305, 10.165, 7.136], [2.478, 8.252, 12.496], [6.227, 2.537, 15.87], [4.047, 4.688, 8.363], [1.264, 8.144, 6.049], [5.156, 1.198, 7.668], [0.493, 4.634, 5.948], [6.136, 8.017, 9.552], [6.69, 1.149, 11.489], [1.654, 9.415, 10.189], [9.471, 5.82, 7.696], [0.996, 1.225, 5.878], [10.416, 8.448, 5.145], [1.389, 4.649, 11.436], [2.024, 6.709, 5.802], [6.22, 2.295, 5.54], [6.49, 9.203, 6.087], [7.465, 2.416, 7.856], [5.609, 8.139, 6.943], [10.167, 6.989, 9.854], [2.268, 9.375, 5.762], [1.457, 2.671, 9.612], [5.518, 10.246, 5.353], [4.357, 5.036, 21.942], [0.469, 3.579, 16.662], [6.842, 10.284, 20.174], [8.317, 3.285, 21.561], [2.166, 10.201, 14.249], [1.941, 5.185, 14.239], [9.947, 10.11, 16.086], [1.592, 3.281, 20.175], [4.36, 8.533, 21.938], [6.839, 3.286, 20.178], [9.564, 3.293, 19.974], [4.36, 1.534, 21.939], [2.554, 4.907, 18.22], [5.727, 5.036, 20.468], [4.317, 10.287, 19.981], [5.71, 10.472, 16.362], [8.84, 8.169, 17.442], [1.592, 6.781, 20.177], [1.917, 1.529, 21.989], [9.612, 1.537, 21.927], [5.46, 4.978, 17.997], [0.478, 5.032, 20.46], [1.943, 10.479, 16.25], [7.171, 8.536, 21.99], [1.916, 5.029, 21.99], [0.295, 1.033, 18.185], [1.102, 8.4, 14.621], [3.557, 8.718, 17.837], [2.384, 10.348, 18.135], [0.482, 8.531, 20.458], [4.313, 6.787, 19.983], [2.195, 6.93, 16.448], [5.518, 1.854, 18.299], [3.746, 8.801, 14.948], [5.053, 8.669, 16.523], [4.515, 6.143, 14.63], [7.432, 6.896, 17.99], [0.482, 1.531, 20.457], [7.172, 1.534, 21.988], [3.754, 3.997, 16.053], [10.289, 6.075, 15.991], [9.183, 10.182, 17.911], [0.324, 1.588, 16.109], [1.917, 8.533, 21.989], [7.416, 4.585, 14.872], [6.841, 6.784, 20.179], [1.594, 10.282, 20.172], [1.874, 4.934, 16.254], [6.339, 6.981, 16.299], [2.866, 1.741, 18.073], [9.61, 5.037, 21.934], [3.98, 3.362, 17.973], [9.612, 8.533, 21.93], [8.318, 6.783, 21.562], [4.312, 3.29, 19.984], [9.565, 6.786, 19.973], [7.17, 5.034, 21.992], [3.062, 3.28, 21.568], [8.318, 10.283, 21.559], [5.729, 1.534, 20.467], [9.568, 10.285, 19.973], [3.064, 10.281, 21.565], [0.778, 8.754, 18.287], [9.082, 4.45, 16.053], [7.813, 0.966, 17.51], [0.312, 8.002, 16.37], [3.064, 6.781, 21.568], [5.73, 8.535, 20.467], [2.803, 7.116, 14.195], [10.284, 3.159, 12.636], [9.148, 2.448, 15.361], [5.643, 5.036, 15.822], [9.834, 1.278, 12.078], [6.095, 8.396, 18.395], [10.411, 8.219, 11.99], [1.659, 3.375, 13.377], [1.5, 1.742, 14.51], [8.191, 5.07, 17.64], [2.98, 6.851, 18.402], [7.492, 2.562, 14.292]]}, "structure_after_r2SCAN": {"cell_angstrom": [10.5, 10.5, 27.0], "elements": "O Si O O Si Si O O O O O Si O Si O Si O O Si O O O O Si Si O Si O Si O Si O O O Si Si O O Si O O O Si O Si O Si Si Si O O O Si Si O O O Si O O O O O O O Si O O O O O O O O O Hf Hf O O O O O O O O Hf O O O O O O O Hf O O O O O O Hf Hf O O O O Hf O Hf Hf O O O Hf Hf O O O O Hf O O O Hf O Hf O O O Hf Hf Hf O Hf O Hf O Hf Hf Hf Hf O O Hf Mg O O Mg O O Mg Mg", "tags": "10000011001001100010110110111100101010111001000100110000111000100000101021221112222212211222121221111221111112211112122111212222222222111122111111111111", "positions_angstrom": [[6.642, 9.997, 11.295], [5.124, 1.172, 6.03], [5.323, 3.706, 8.368], [8.865, 1.651, 5.733], [7.66, 2.62, 6.252], [10.136, 1.412, 6.703], [7.729, 1.608, 12.52], [3.582, 0.512, 10.368], [8.237, 4.099, 6.0], [4.528, 6.225, 8.374], [8.387, 9.392, 9.431], [8.641, 9.618, 7.86], [7.549, 8.554, 5.008], [3.707, 1.225, 11.844], [2.848, 2.672, 11.843], [0.167, 6.698, 8.394], [8.772, 8.165, 7.158], [3.753, 8.69, 8.835], [2.85, 9.988, 9.265], [9.89, 0.076, 7.582], [9.642, 1.378, 10.147], [5.234, 1.638, 12.207], [0.75, 8.021, 7.598], [9.412, 7.142, 11.267], [1.107, 9.146, 11.65], [2.434, 0.303, 7.894], [7.229, 8.796, 10.388], [9.497, 5.736, 12.064], [2.265, 3.608, 10.59], [3.404, 4.374, 9.807], [5.025, 7.752, 8.419], [9.002, 6.321, 5.19], [6.394, 1.789, 10.032], [10.246, 2.674, 7.732], [5.777, 1.385, 16.93], [6.013, 2.256, 8.565], [0.728, 10.526, 12.466], [3.163, 4.462, 6.971], [10.271, 2.586, 9.37], [9.707, 3.998, 10.037], [7.877, 7.606, 11.268], [3.552, 1.296, 5.65], [1.809, 5.321, 6.668], [3.304, 0.417, 13.134], [9.44, 5.14, 6.218], [1.423, 5.681, 8.222], [2.34, 0.419, 6.284], [10.218, 4.398, 11.519], [8.935, 7.883, 5.55], [7.305, 10.165, 7.136], [2.261, 8.328, 12.477], [5.714, 2.56, 15.816], [4.047, 4.688, 8.363], [1.264, 8.144, 6.049], [5.156, 1.198, 7.668], [0.493, 4.634, 5.948], [6.119, 8.024, 9.54], [6.597, 1.118, 11.486], [1.568, 9.423, 10.117], [9.471, 5.82, 7.696], [0.996, 1.225, 5.878], [10.416, 8.448, 5.145], [1.359, 4.69, 11.403], [2.024, 6.709, 5.802], [6.22, 2.295, 5.54], [6.49, 9.203, 6.087], [7.465, 2.416, 7.856], [5.609, 8.139, 6.943], [10.158, 6.966, 9.854], [2.268, 9.375, 5.762], [1.407, 2.655, 9.654], [5.518, 10.246, 5.353], [3.714, 5.034, 21.878], [-0.044, 3.607, 16.606], [6.199, 10.283, 20.111], [7.674, 3.283, 21.498], [1.84, 10.219, 14.239], [1.522, 5.218, 14.194], [9.393, 10.146, 16.001], [0.949, 3.28, 20.112], [3.716, 8.532, 21.875], [6.196, 3.284, 20.115], [8.921, 3.292, 19.91], [3.717, 1.533, 21.875], [1.967, 4.928, 18.158], [5.084, 5.034, 20.405], [3.674, 10.285, 19.918], [5.19, 10.493, 16.308], [8.327, 8.179, 17.374], [0.949, 6.78, 20.114], [1.274, 1.528, 21.925], [8.969, 1.535, 21.864], [4.888, 4.95, 18.009], [-0.165, 5.03, 20.397], [1.372, 10.352, 16.23], [6.528, 8.534, 21.926], [1.273, 5.028, 21.927], [-0.287, 1.031, 18.139], [0.679, 8.429, 14.502], [3.06, 8.727, 17.816], [1.837, 10.324, 18.113], [-0.162, 8.529, 20.395], [3.67, 6.785, 19.92], [1.685, 6.984, 16.387], [4.908, 1.85, 18.229], [3.306, 8.794, 14.962], [4.586, 8.673, 16.528], [4.087, 6.126, 14.592], [6.948, 6.91, 17.99], [-0.161, 1.529, 20.394], [6.529, 1.532, 21.925], [3.225, 4.025, 16.001], [9.803, 6.11, 15.913], [8.616, 10.194, 17.816], [-0.144, 1.607, 16.076], [1.274, 8.531, 21.926], [6.934, 4.58, 14.793], [6.198, 6.783, 20.116], [0.951, 10.281, 20.109], [1.321, 5.002, 16.187], [5.82, 6.961, 16.323], [2.241, 1.744, 17.923], [8.967, 5.035, 21.871], [3.372, 3.366, 17.899], [8.969, 8.532, 21.866], [7.675, 6.781, 21.499], [3.669, 3.288, 19.92], [8.921, 6.784, 19.91], [6.527, 5.033, 21.928], [2.419, 3.279, 21.504], [7.675, 10.282, 21.496], [5.086, 1.532, 20.404], [8.924, 10.284, 19.91], [2.421, 10.279, 21.501], [0.233, 8.749, 18.227], [8.591, 4.469, 15.968], [7.256, 1.015, 17.498], [-0.169, 8.087, 16.245], [2.421, 6.779, 21.504], [5.087, 8.534, 20.403], [2.405, 7.129, 14.14], [10.207, 3.194, 12.581], [8.68, 2.456, 15.308], [5.176, 5.015, 15.808], [9.682, 1.344, 12.057], [5.62, 8.437, 18.365], [10.229, 8.35, 11.89], [1.518, 3.341, 13.415], [1.144, 1.737, 14.557], [7.625, 5.087, 17.515], [2.393, 6.875, 18.332], [7.035, 2.538, 14.229]]}, "run_times": ["melt and quench of 2 cells with the learned potential PET-MAD, 64 runs (152 atoms): 2,771 to 5,399 s each on 4 vCPUs (AMD EPYC, Intel Xeon).", "r²SCAN relaxation, 128 runs (152 atoms): 72 to 537 s each on 16 vCPUs (AMD EPYC, Intel Xeon).", "HSE06 single point, 4 runs (152 atoms): 340 to 747 s each on 16 vCPUs (AMD EPYC, Intel Xeon)."]}